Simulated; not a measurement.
{"formula": "CsLiAgCl3", "space_group": "Cmcm", "property": "band gap", "method": {"name": "HSE06, without phonons or spin–orbit coupling, but for the values that name the coupling", "program": "dft"}, "structure": {"cell": {"a": 7.068, "b": 12.524, "c": 7.02}, "sites": [["Cs", "4c", 0, 0.2396, 0.25], ["Li", "4c", 0, 0.5486, 0.25], ["Ag", "4c", 0, 0.9375, 0.25], ["Cl", "4c", 0, 0.734, 0.25], ["Cl", "8e", 0.2631, 0, 0]], "relaxed_in": "r²SCAN+rVV10", "starting_structure": "a calculated one from the Alexandria database"}, "values": {"band_gap_eV": 4.28, "gap_type": "direct", "valence_top_at": "Γ", "conduction_bottom_at": "Γ", "least_direct_gap_eV": 4.28, "band_gap_with_spin_orbit_eV": 4.26}, "ground_state": {"method": "r²SCAN+rVV10", "program": "dft", "energy_above_hull_meV_per_atom": 23, "band_gap_eV": 3.37, "magnetic_order": "none"}, "notes_on_the_results": {"notes": ["The gap with spin–orbit coupling is HSE06's, less the 0.02 eV that the coupling takes from the gap in r²SCAN on this structure."], "on_the_method": {"known_error": "In our tests on ten ionic halides to which it gave 4 to 6 eV, HSE06 was 1.1 to 2.6 eV narrower than the measured band gap."}}, "run_times": {"this_property": ["HSE06 single point with band energies (12 atoms, 3×3×3 k-mesh, bands at 4 k-points): 7 s on 16 vCPUs (AMD EPYC).", "r²SCAN single point, 2 runs (12 atoms): 5 s (36 k-points) and 21 s (128 k-points) on 4 vCPUs.", "r²SCAN single point with band energies, 2 runs (12 atoms, 36 k-points): 9 s (bands at 55 k-points) and 11 s (bands at 4 k-points) on 4 vCPUs.", "r²SCAN+SOC single point with band energies (12 atoms, 36 k-points, with a search for the band edges over many further k-points): 17 s on 16 vCPUs (Intel Xeon).", "Together these used 9.5 vCPU-minutes.", "Of these, the runs added for a study of the band edges with spin–orbit coupling (methods run: r²SCAN, r²SCAN+SOC) used 7.6 vCPU-minutes.", "A calculation may also rest on runs that weren't added for it."]}}